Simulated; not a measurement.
{"formula": "Li2SrGeS4", "space_group": "I-42m", "property": "point defect", "of": {"defect": "Li vacancy"}, "method": {"name": "HSE06 supercell at one k-point, with the atoms held where r²SCAN left them after a search in PBEsol, and corrected for its size", "program": "VASP 6.6.1, with our DFT code for the band gap and the permittivities, and pydefect 0.10.1 for the correction", "known_error": "This sort of defect wasn't checked systematically, but donors' levels deeper than 0.1 eV were 0.3 eV from measured ones on average, and anion vacancies' 0.5 eV; it binds localised holes less deeply than our study in r²SCAN, by up to 2 eV in the widest gaps."}, "notes": ["Charges from +3 to −1 were calculated, in a supercell of 48 atoms whose images lie 10.2 Å apart. There, at one mean-value k-point, away from Γ, VASP relaxed 14 defect structures with PBEsol, and then, with r²SCAN, the best at each charge that the defect held. A relaxation stops, often at its first step in the second functional, once it is predicted to gain under 4 meV more in the first or 8 meV in the second, and that gain is counted. One that runs out of steps may have up to 50 meV left. The size correction (after Kumagai and Oba) uses a static permittivity of 8.7 to 9.9 by axis.", "VASP then ran HSE06 on six of the defect's structures and on the perfect cell, with the atoms held. Those are the states that were stable in r²SCAN or might become so, and the hybrid hasn't tested any other charge. The valence-band top is the perfect cell's highest level, moved by r²SCAN's step from its k-point to the true top, and the gap of 3.2 eV is HSE06's by our DFT code.", "Only the nearest neighbours are listed, so longer bonds may be left out.", "The remaining notes are on the crystal's structure and ground state.", "The gap in r²SCAN is typically 20 to 30% too narrow, by our tests."], "caution": "Some of these results are doubtful; see the notes after them.", "values": {"host_band_gap_eV": 3.25, "stable_charges": null, "transition_levels": [{"charges": "+3/+1", "above_valence_band_eV": null, "below_conduction_band_eV": null}, {"charges": "+1/-1", "above_valence_band_eV": null, "below_conduction_band_eV": null}]}, "structure": {"cell": {"a": 6.56, "c": 7.822}, "sites": [["Li", "4d", 0, 0.5, 0.25], ["Sr", "2a", 0, 0, 0], ["Ge", "2b", 0, 0, 0.5], ["S", "8i", 0.1959, 0.1959, 0.3379]], "relaxed_in": "r²SCAN", "starting_structure": "a measured one from the Crystallography Open Database"}, "ground_state": {"method": "r²SCAN", "program": "our DFT code", "energy_above_hull_meV_per_atom": 0, "magnetic_order": "none"}, "notes_on_the_results": {"notes": ["As the Fermi level rises through the gap, the defect's charge seems to go from +3 to +1, then −1. (+3/+1) isn't settled, and came out 0.00 eV above the valence-band top and 3.24 eV below the conduction-band bottom. It takes more than one electron at once (negative U), and there the charge +2 lies 0.32 eV higher. (+1/−1) isn't settled: at a charge of 0, the study in r²SCAN, with self-interaction taken out, traps its hole, and the hybrid binds it less than that study does, and by under 0.6 eV if at all, on a structure from that study. Whatever that state's energy, the charges +1 and −1 cross 0.50 eV above the valence-band top and 2.74 eV below the conduction-band bottom, so the acceptor level is at least that deep. The charge of +1 may not be stable at all, since the state at a charge of 0 may lie lower.", "Counting from the valence-band top, the study from r²SCAN's energies, in the same gap, has (+1/0) unsettled at 0.19 eV; (0/−1) at 0.68 eV. That study's energy at a charge of 0 isn't plain r²SCAN's, whose self-interaction tends to spread a carrier. The trapped hole's energy is taken from its orbital, as calculated in the same structure without that carrier.", "At a charge of −1, its 4 nearest S (at first 2.47 Å away) move about 0.05 Å outwards. At a charge of +1, one S atom nearby moves 1.4 Å towards the site, and then has 1 S at 2.12 Å and 1 Ge at 2.39 Å. At a charge of +3, one S atom nearby moves 1.4 Å towards the site, and then has 1 S at 2.12 Å and 1 Ge at 2.35 Å, while one other S atom moves 1.4 Å, and 4 atoms have between them formed 2 S–S bonds of 2.12 Å.", "With self-interaction taken out, the study in r²SCAN traps a hole 0.68 eV from the valence-band top, at a charge of 0. Methods can differ by half an eV or more on such a carrier, even on one structure.", "That near the valence-band top, and at so high a charge, (+3/+1) may not lie in the gap at all, given the error of the correction for the cell's size.", "These further numbers aren't settled. A state at a charge of 0 isn't counted, since a carrier is bound less than in r²SCAN with its self-interaction taken out. If it is counted, then by HSE06's own states, at +3, +2, +1, 0 and −1, the metastable (0/−1) lies 0.31 eV above the valence-band top.", "The study in r²SCAN has these doubts, which the hybrid hasn't tested. With the Fermi level at the valence-band top, Ge on Li's site and a distant vacancy of Ge together cost 1.4 eV less, so there this vacancy may turn into such a pair.", "HSE06 often makes so wide a gap too narrow, by a few tenths of an eV or, in the widest, by over 2 eV, so levels may lie further from one edge or both than is given, and one just inside the true gap may be missed."]}, "run_times": {"this_property": ["Our DFT code, r²SCAN single point (8 atoms, 75 k-points): 6 s on 4 vCPUs (Intel Xeon).", "Our DFT code, HSE06 single point with band energies (8 atoms, 75 k-points, bands at 3 k-points): 24 s on 16 vCPUs (AMD EPYC).", "Our DFT code, r²SCAN single point with band energies (8 atoms, 5×5×5 k-mesh, bands at 4 k-points): 5 s on 4 vCPUs (Intel Xeon).", "Our DFT code, r²SCAN DFPT Γ-point phonons, permittivity and Born charges with their ground state (8 atoms, 5×5×5 k-mesh, further k-points of its own for the field's response): 18 s on 16 vCPUs (AMD EPYC).", "pydefect, finite-size charge corrections, 26 runs: 1 to 3 s each on 4 vCPUs (AMD EPYC), summing to 49 s.", "Its runs, timed or not, include those on the perfect crystal, and the semilocal search for the defect's structures."]}}